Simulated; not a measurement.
{"formula": "ZnSnTeO6", "space_group": "P-31c", "property": "elastic stiffness", "method": {"name": "r²SCAN, from the stresses under strains of about 1% with the atoms relaxed, at 0 K", "program": "dft", "known_error": "In our tests of r²SCAN on semiconductors and insulators without moments, the bulk modulus was typically 6% from the measured one (167 crystals), and the shear modulus 4%, mostly too high (57)."}, "notes": ["The constants are the independent ones, in Voigt's notation, with x along a and y in the plane of a and b.", "The first three moduli are a polycrystal's, as Hill's means of Reuss's and Voigt's bounds, and they give the sound speeds and the Debye temperature. The hydrostatic bulk modulus is a single crystal's, in the limit of zero pressure. The minimum conductivity is Cahill's estimate of what vibrations alone would carry in the same solid fully disordered, at high temperature, and isn't the crystal's.", "An elastically stable crystal can still have unstable vibrations.", "The values leave out spin–orbit coupling.", "The remaining notes are on the crystal's structure and ground state.", "The gap of an oxide of Zn, Cd, In or tetravalent Sn in r²SCAN is often half the real one."], "values": {"bulk_modulus_GPa": 192, "shear_modulus_GPa": 96.6, "young_modulus_GPa": 248, "poisson_ratio": 0.28, "elastically_stable": true, "elastic_constants_GPa": {"C11": 323, "C12": 148, "C13": 134, "C33": 261, "C44": 122, "C15": 9.4}, "density_g_per_cm3": 6.74, "hydrostatic_bulk_modulus_GPa": 191, "bulk_modulus_bounds_GPa": [191, 193], "shear_modulus_bounds_GPa": [94.3, 98.9], "universal_anisotropy_index": 0.26, "bulk_over_shear_modulus": 1.99, "young_moduli_along_x_y_z_GPa": [227, 227, 184], "linear_compressibilities_along_x_y_z_per_TPa": [1.46, 1.46, 2.34], "longitudinal_sound_speed_km_per_s": 6.9, "transverse_sound_speed_km_per_s": 3.79, "mean_sound_speed_km_per_s": 4.22, "debye_temperature_K": 562, "minimum_lattice_thermal_conductivity_W_per_m_K": 1.6}, "structure": {"cell": {"a": 5.11, "c": 8.881}, "sites": [["Zn", "2c", "1/3", "2/3", 0.25], ["Sn", "2b", 0, 0, 0], ["Te", "2d", "2/3", "1/3", 0.25], ["O", "12i", 0.0218, 0.3519, 0.6291]], "relaxed_in": "r²SCAN", "starting_structure": "a calculated one from the Alexandria database"}, "ground_state": {"method": "r²SCAN", "program": "dft", "energy_above_hull_meV_per_atom": 47, "magnetic_order": "none"}, "notes_on_the_results": {"notes": ["The remaining notes are on the crystal's structure and ground state.", "The crystal lies 47 meV per atom above another structure of this formula, one built by analogy with a form of MnSnTeO₆, in space group P321."]}, "run_times": {"this_property": ["r²SCAN relaxation in a fixed cell for the elastic constants, 5 runs (18 atoms, 144 k-points): from 4 s (2 steps) to 20 s (5 steps) on 16 vCPUs, summing to 62 s."]}}